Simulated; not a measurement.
{"formula": "Mg3Sn(CO3)4", "space_group": "R32", "property": "Raman spectrum", "method": {"name": "harmonic modes at Γ, from force constants, Born charges and Raman tensors by perturbation theory in r²SCAN, with Placzek's formula for a powder's areas at 532 nm and 300 K, off resonance", "program": "The DFT code, with our own scripts for the modes, their symmetries and their areas", "known_error": "In our tests on 40 insulators, half of 110 measured Raman lines were met within 1.4%, and nine in ten within 7%; none of those crystals had an imaginary mode at Γ."}, "notes": ["Strongest means of largest area. Widths aren't calculated, and a narrow line may stand taller.", "Only a few kinds of bond are examined in naming a mode's motion, so it may also stretch others.", "Stability away from Γ wasn't calculated.", "The values leave out spin–orbit coupling.", "The remaining notes are on the crystal's structure and ground state.", "The gap in r²SCAN is typically 20 to 30% too narrow, by our tests.", "With spin–orbit coupling a gap in r²SCAN is usually too narrow, so it needn't be nearer the real one than the gap without."], "caution": "Some of these results are doubtful; see the notes after them.", "structure": {"cell": {"a": 9.58, "c": 7.885}, "sites": [["Mg", "9d", 0.5465, 0, 0], ["Sn", "3a", 0, 0, 0], ["C", "3b", 0, 0, 0.5], ["C", "9e", 0.4536, 0, 0.5], ["O", "9e", 0.5884, 0, 0.5], ["O", "9e", 0.8655, 0, 0.5], ["O", "18f", 0.0113, 0.2122, 0.1902]], "relaxed_in": "r²SCAN", "starting_structure": "a calculated one from the Alexandria database"}, "values": {"lines_allowed_by_symmetry": 26, "strongest_line_cm-1": null, "strongest_line_percent_of_area": null, "strongest_line_efficiency_1e-9_per_cm_per_sr": null, "total_efficiency_1e-9_per_cm_per_sr": null, "lines": [{"frequency_cm-1": 89, "symmetry": "E", "area_percent_of_strongest": null, "kinetic_energy_and_motion": "Sn 56%, O 31%"}, {"frequency_cm-1": 138, "symmetry": "E", "area_percent_of_strongest": null, "kinetic_energy_and_motion": "O 74%; shifts CO₃ groups"}, {"frequency_cm-1": 161, "symmetry": "A1", "area_percent_of_strongest": null, "kinetic_energy_and_motion": "O 64%, Mg 21%, C 15%; shifts CO₃ groups"}, {"frequency_cm-1": 168, "symmetry": "E", "area_percent_of_strongest": null, "kinetic_energy_and_motion": "O 79%; shifts CO₃ groups"}, {"frequency_cm-1": 177, "symmetry": "E", "area_percent_of_strongest": null, "kinetic_energy_and_motion": "O 63%, Mg 28%"}, {"frequency_cm-1": 227, "symmetry": "E", "area_percent_of_strongest": null, "kinetic_energy_and_motion": "O 81%; turns CO₃ groups"}, {"frequency_cm-1": 258, "symmetry": "E", "area_percent_of_strongest": null, "kinetic_energy_and_motion": "O 84%"}, {"frequency_cm-1": 273, "symmetry": "E", "area_percent_of_strongest": null, "kinetic_energy_and_motion": "O 47%, Mg 47%"}, {"frequency_cm-1": 292, "symmetry": "E", "area_percent_of_strongest": null, "kinetic_energy_and_motion": "O 87%; turns CO₃ groups"}, {"frequency_cm-1": 296, "symmetry": "A1", "area_percent_of_strongest": null, "kinetic_energy_and_motion": "O 59%, Mg 41%; turns CO₃ groups"}, {"frequency_cm-1": 340, "symmetry": "E", "area_percent_of_strongest": null, "kinetic_energy_and_motion": "O 58%, Mg 39%; stretches Mg–O"}, {"frequency_cm-1": 372, "symmetry": "E", "area_percent_of_strongest": null, "kinetic_energy_and_motion": "Mg 55%, O 39%; stretches Mg–O"}, {"frequency_cm-1": 391, "symmetry": "E", "area_percent_of_strongest": null, "kinetic_energy_and_motion": "Mg 59%, O 38%; stretches Mg–O"}, {"frequency_cm-1": 411, "symmetry": "A1", "area_percent_of_strongest": null, "kinetic_energy_and_motion": "O 59%, Mg 37%; stretches Mg–O"}, {"frequency_cm-1": 687, "symmetry": "E", "area_percent_of_strongest": null, "kinetic_energy_and_motion": "O 92%; bends CO₃ groups"}, {"frequency_cm-1": 700, "symmetry": "A1", "area_percent_of_strongest": null, "kinetic_energy_and_motion": "O 92%; bends CO₃ groups"}, {"frequency_cm-1": 711, "symmetry": "E", "area_percent_of_strongest": null, "kinetic_energy_and_motion": "O 91%; bends CO₃ groups"}, {"frequency_cm-1": 735, "symmetry": "E", "area_percent_of_strongest": null, "kinetic_energy_and_motion": "O 89%; bends CO₃ groups"}, {"frequency_cm-1": 854, "symmetry": "E", "area_percent_of_strongest": null, "kinetic_energy_and_motion": "C 78%, O 22%; bends CO₃ groups"}, {"frequency_cm-1": 1102, "symmetry": "A1", "area_percent_of_strongest": null, "kinetic_energy_and_motion": "O 100%; stretches C–O symmetrically"}, {"frequency_cm-1": 1118, "symmetry": "E", "area_percent_of_strongest": null, "kinetic_energy_and_motion": "O 99%; stretches C–O symmetrically"}, {"frequency_cm-1": 1126, "symmetry": "A1", "area_percent_of_strongest": null, "kinetic_energy_and_motion": "O 100%; stretches C–O symmetrically"}, {"frequency_cm-1": 1433, "symmetry": "E", "area_percent_of_strongest": null, "kinetic_energy_and_motion": "C 73%, O 27%; stretches C–O antisymmetrically"}, {"frequency_cm-1": 1450, "symmetry": "E", "area_percent_of_strongest": null, "kinetic_energy_and_motion": "C 72%, O 28%; stretches C–O antisymmetrically"}, {"frequency_cm-1": 1472, "symmetry": "A1", "area_percent_of_strongest": null, "kinetic_energy_and_motion": "C 73%, O 27%; stretches C–O antisymmetrically"}, {"frequency_cm-1": 1484, "symmetry": "E", "area_percent_of_strongest": null, "kinetic_energy_and_motion": "C 73%, O 27%; stretches C–O antisymmetrically"}], "optical_modes_by_where_symmetry_allows_them": {"Raman": "7A1", "infrared": "12A2", "Raman and infrared": "19E"}, "mean_electronic_permittivity": 3.09}, "ground_state": {"method": "r²SCAN", "program": "dft", "energy_above_hull_meV_per_atom": 59, "magnetic_order": "none"}, "notes_on_the_results": {"notes": ["By the unsettled areas, the line of largest area, at 1126 cm⁻¹ and of symmetry A1, has an efficiency of 45.0 × 10⁻⁹ per cm and steradian, and 32% of the area of all the transverse lines. Together, they have 141 × 10⁻⁹ per cm and steradian.", "No strongest line or area counts as a value, since the structure is unstable as calculated.", "In the vibration at 1126 cm⁻¹, with the largest move of an atom taken as 0.1 Å, the first-order changes of length include +0.05 to +0.10 Å for C–O (1.28 to 1.29 Å long) and −0.08 to −0.03 Å for Mg–O (2.03 to 2.12 Å long, and changing most at 2.03).", "For the three strongest lines by the unsettled areas, the sites with at least 15% of the kinetic energy are: O3 (59%) and O1 (33%) in the A1 line at 1126 cm⁻¹; O3 (56%) in the E line at 138 cm⁻¹; O3 (41%), Mg (28%) and O1 (18%) in the E line at 177 cm⁻¹. An element's sites are numbered in the structure's order.", "An imaginary frequency means that in r²SCAN the crystal would distort along that vibration. Moving the atoms along the vibration at 63i cm⁻¹ would lower the space group to R3.", "Polar modes are given at their transverse frequencies, with only the Raman area that is scattered within about 15 cm⁻¹ of those. Their longitudinal and oblique waves scatter at other frequencies, up to 1604 cm⁻¹, and are left out of the lines, the total and the shares.", "An imaginary mode, A2 at 63i cm⁻¹, isn't Raman-active, and so isn't among the lines."]}, "run_times": {"this_property": ["r²SCAN DFPT Γ-point phonons, permittivity and Born charges with their ground state (20 atoms, 54 k-points, further k-points of its own for the field's response): 23 s on 16 vCPUs (AMD EPYC).", "r²SCAN DFPT Raman tensors and χ⁽²⁾ with their ground state (20 atoms, 3×3×3 k-mesh, further k-points of its own for the field's response): 38 s on 16 vCPUs (Intel Xeon).", "Together these used 16 vCPU-minutes."]}}